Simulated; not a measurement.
{"formula": "NaNbO3", "space_group": "Pbcm", "property": "relaxed structure and ground state", "method": {"name": "rVV10", "program": "VASP 6.6.1", "in_general": "The crystal is relaxed with density functional theory in VASP, a plane-wave PAW code, using rVV10, a nonlocal van der Waals functional, with spin. DFT starts from a learned potential's guess (PET-MAD or PET-OMat) where that lies near the starting structure, and from the starting structure too where the guess goes far. A few collinear magnetic orders are tried wherever a moment survives, and the relaxation keeps the starting symmetry unless such an order lowers it. All this is at 0 K, for perfectly ordered crystals, without zero-point energy, spin–orbit coupling or a Hubbard U. VASP gives the energies, forces and stresses, and our own optimiser moves the atoms and the cell, with the stress corrected for the finite cutoff."}, "values": {"volume_Å3_per_atom": 12.18, "density_g_per_cm3": 4.47, "formation_energy_eV_per_atom": -2.711, "band_gap_eV": 2.4, "least_direct_gap_eV": 2.4, "magnetic_order": "none"}, "structure": {"cell": {"a": 5.546, "b": 5.624, "c": 15.62}, "sites": [["Na", "4c", 0.2578, 0.25, 0], ["Na", "4d", 0.259, 0.2069, 0.25], ["Nb", "8e", 0.2441, 0.7272, 0.1252], ["O", "4c", 0.6799, 0.25, 0], ["O", "4d", 0.1781, 0.7762, 0.25], ["O", "8e", 0.0429, 0.047, 0.1072], ["O", "8e", 0.4568, 0.0346, 0.6436]], "relaxed_in": "rVV10", "starting_structure": "a measured one from the Crystallography Open Database", "before_relaxation": {"space_group": "Pbcm", "cell": {"a": 5.501, "b": 5.562, "c": 15.537}, "sites": [["Na", "4c", 0.229, 0.25, 0], ["Na", "4d", 0.229, 0.217, 0.25], ["Nb", "8e", 0.2531, 0.7344, 0.1251], ["O", "4c", 0.678, 0.25, 0], ["O", "4d", 0.213, 0.778, 0.25], ["O", "8e", 0.035, 0.022, 0.113], ["O", "8e", 0.477, 0.051, 0.651]]}}, "measured": ["Measured at an unlisted temperature: a = 5.501 Å, b = 5.562 Å and c = 15.537 Å (Mishchuk et al., Inorganic Materials, 2004; COD 9014348). The relaxed volume is 2.5% larger. In the measured cell, the relaxed fractional coordinates put every atom within 0.20 Å of its measured place."], "notes_on_the_results": {"notes": ["Relaxed NaNbO₃: space group Pbcm, 40 atoms in the primitive cell, 12.18 Å³ per atom, 4.47 g/cm³", "Neighbours: Na1 has 9 O (3 at 2.34 to 2.35 and 6 at 2.78 to 2.89 Å) [3 more O at 3.18 to 3.21 Å]. Na2 has 8 O at 2.45 to 2.69 Å [2 more O at 3.15 to 3.23 Å]. Nb has 6 O at 1.91 to 2.15 Å [NbO₆ octahedron, uneven bonds, angles 84 to 97°]. O1 and O3 have 2 Nb at 1.91 to 2.14 Å and 3 Na (1 at 2.34 to 2.35 and 2 at 2.69 to 2.89 Å). O2 has 2 Nb at 2.00 Å (154° apart) and 2 Na at 2.45 and 2.46 Å. O4 has 2 Nb at 1.91 and 2.15 Å (160° apart) and 3 Na (1 at 2.47, 1 at 2.66 and 1 at 2.78 Å). The shortest Na–Nb distance is 3.32 Å, Na–Na 3.88 Å and Nb–Nb 3.90 Å.", "DFT ends in this structure both from the starting structure and from a learned potential's guess.", "Formation energy: −2.711 eV per atom, from bcc Na (space group Im-3m), bcc Nb (space group Im-3m) and O₂ molecules.", "Magnetism: no moments survive from a start with parallel spins.", "Band gap (rVV10): 2.40 eV, direct, at Γ. The valence bands are as high at the zone-boundary point k = (0.5, 0.5, 0), to within 0.01 eV. Here k is in the reciprocal axes of the conventional cell."]}, "run_times": {"this_calculation": ["The learned potential PET-MAD, first guess at the structure, which DFT may not use (40 atoms): 10 s on 4 vCPUs (AMD EPYC).", "VASP, rVV10 single point, 3 runs (40 atoms): from 6.1 min (50 k-points) to 28 min (12 k-points, spin-polarised, light settings) on 32 vCPUs (AMD EPYC), summing to 44 min.", "The learned potential PET-OMat, finite-difference Hessian to precondition DFT's relaxation, 2 runs (40 atoms): 15 to 18 s each on 4 vCPUs (AMD EPYC).", "VASP, rVV10 relaxation, 2 runs (40 atoms): 5.7 min (12 k-points, 3 steps) and 16 min (9 k-points, 11 steps) on 32 vCPUs (AMD EPYC).", "VASP, rVV10 single point with band energies (40 atoms, 18 k-points, bands at 105 k-points): 52 min on 32 vCPUs (AMD EPYC).", "Together these used 62 vCPU-hours."]}}